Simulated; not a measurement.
{"formula": "GdPuCl6", "space_group": "C2", "property": "refractive index and optical absorption", "method": {"name": "r²SCAN+rVV10 by independent particles, moved to HSE06's gap, without excitons, local fields, phonons or spin–orbit coupling", "program": "dft", "known_error": "We have no test on magnets, and in our tests on 54 other crystals with direct gaps over 1.2 eV, it missed the refractive index measured below the gap by 3% on average."}, "notes": ["Spin–orbit coupling, which is left out, splits a partly filled f shell, and may change the gap and this spectrum markedly.", "The onsets share the error of HSE06's gap. We have no test on such magnets, and in our tests on four magnetic dioxides of actinides HSE06 missed the measured gap by 0.3 eV on average.", "Coordinates of k are in the reciprocal axes of the conventional cell.", "The remaining notes are on the crystal's structure and ground state.", "A partly filled 5f shell has several states in r²SCAN, and a calculation can end in one that is up to 0.1 eV per atom above the lowest, with another gap and another ranking of the magnetic orders.", "r²SCAN puts the filled 5f levels of plutonium too high and the empty ones too low, so the real gap may be much wider than r²SCAN's, as it was by 1.5 to 2 eV in our tests of three dioxides.", "With spin–orbit coupling a gap in r²SCAN+rVV10 is usually too narrow, so it needn't be nearer the real one than the gap without.", "r²SCAN+rVV10 can choose the wrong magnetic order, or give one to a crystal that really has none."], "caution": "The crystal's structure or ground state is in some doubt; see the notes after the results.", "values": {"refractive_index_at_long_wavelengths": 1.7, "electronic_permittivity": 2.87, "refractive_index_at_589_nm": 1.72, "refractive_index_at_589_nm_by_polarisation": {"nearly perpendicular to the ab plane": 1.68, "at 5° from a": 1.73, "along b": 1.74}, "birefringence_at_long_wavelengths": 0.05, "birefringence_at_589_nm": 0.055, "abbe_number": 46, "onset_of_direct_absorption_at_1_per_μm_eV": 4.49, "onset_above_band_gap_eV": 0.9, "onset_of_direct_absorption_at_10_per_μm_eV": 6.2, "direct_absorption_at_589_nm_per_μm": 0, "efficiency_of_an_ideal_solar_cell_0.5_μm_thick_by_direct_absorption_percent": 0.1}, "structure": {"cell": {"a": 7.096, "b": 12.171, "c": 6.25, "beta": 112.18}, "sites": [["Gd", "2a", 0, 0, 0], ["Pu", "2a", 0, 0.6675, 0], ["Cl", "4c", 0.2257, 0.8357, 0.2553], ["Cl", "4c", 0.2372, 0.0085, 0.7541], ["Cl", "4c", 0.2445, 0.6545, 0.7498]], "relaxed_in": "r²SCAN+rVV10", "starting_structure": "a calculated one from the Open Quantum Materials Database"}, "ground_state": {"method": "r²SCAN+rVV10", "program": "dft", "energy_above_hull_meV_per_atom": 84, "magnetic_order": "ferrimagnetic", "kind_of_order_is_decided_in_this_method": false}, "notes_on_the_results": {"notes": ["Every transition is moved up by 2.55 eV, which makes the least direct gap 3.61 eV, as in HSE06. That is also its band gap, to within 0.02 eV.", "The transition across r²SCAN+rVV10's least direct gap, at the zone-boundary point k = (0, 1, 0), is forbidden or nearly so: its Kane energy 2|p|²/m is under 0.01 eV. No transition at that point up to 3.0 eV higher has a mean Kane energy of 1 eV.", "Direct absorption that is under 1 per μm, but can still matter in a thick piece, begins at the least direct gap of 3.61 eV.", "Some polarisation reaches 1 per μm at 3.89 eV, and each has done so by 4.48 eV. But they don't all reach it at once until 5.39 eV.", "Up to 11 eV, the mean ε₂, smoothed by 0.1 eV, has peaks of 0.15 at 4.9 eV, 0.24 at 5.4 eV, 0.99 at 6.4 eV and 2.9 at 9.0 eV.", "The shift exceeds the gap that it corrects, so the strength of the absorption near the edge is uncertain. Where that absorption is strong, the index is uncertain too, even at long wavelengths. In a magnet one shift for all transitions is crude, and those within an ion's own shell, which colour many such crystals, are missing. Local fields would lower the index and the absorption most for light polarised perpendicular to its layers. In our tests on four layered semiconductors, that index less the one within the layers was 0.2 to 0.6 too high, so a large birefringence may be half the real one, and a small one many times too small or of the wrong sign. With Pu, spin–orbit coupling could lower the edge by anything from almost nothing to about 1.2 eV, and no value from this spectrum is corrected for that. If p, d or f levels of Pu form a band edge, spin–orbit coupling mixes them, which can brighten a weak or forbidden transition, though not one that parity forbids, and can shrink the spread between polarisations. r²SCAN+rVV10 misplaces the f levels of Gd and Pu, so the transitions from or to them are unreliable.", "The remaining notes are on the crystal's structure and ground state.", "The ground state's moments on plutonium are the spins alone, without the orbital moments that spin–orbit coupling brings. The real moments on plutonium, and their order, may be quite different, or they may vanish.", "The magnetic order is undecided, since the lowest states are too close to rank with confidence."]}, "run_times": {"this_property": ["HSE06 single point with band energies, 2 runs (8 atoms, 30 k-points, bands at 4 k-points, spin-polarised): 2.5 to 4.7 min each on 16 vCPUs.", "PBEsol+U single point, 2 runs (8 atoms, 12 k-points, spin-polarised): 15 to 31 s each on 4 vCPUs (Intel Xeon).", "PBEsol+U search for the lowest filling of the orbitals (8 atoms, 12 k-points, spin-polarised, light settings): 58 s on 4 vCPUs (Intel Xeon).", "r²SCAN+rVV10 single point with independent-particle optics, 2 runs (8 atoms, 162 k-points, spin-polarised): 2.1 min (1 k-point for the optics, 38 empty bands) and 7.0 min (68 empty bands, k·p interpolation between the k-points) on 16 vCPUs (Intel Xeon).", "Together these used 4.5 vCPU-hours."]}}